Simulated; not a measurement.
{"formula": "V5Ge3B", "space_group": "P6_3/mcm", "property": "phonon spectrum", "method": {"name": "harmonic phonons by finite displacements in r²SCAN", "program": "The DFT code for the forces and phonopy 4.13 for the interpolation, with our own scripts for the force constants and sums", "known_error": "In our tests on crystals that r²SCAN makes magnetic metals, the highest optical frequency at Γ, without any longitudinal shift, was typically 4% from the measured one and at worst 19% (12 crystals), but it gave a stable ferromagnet (hcp Co) a large imaginary mode in two programs."}, "notes": ["The force constants are from frozen waves at 6 distinct wavevectors, on a superlattice that is at least 14 Å across.", "The k-mesh stands for a supercell 39 Å across, and not the 48 or more that we aim at in a metal, to keep within our limits on one calculation's memory and time.", "Its magnetic state has less symmetry than its space group, as has any distortion that comes with it, which can split modes, and where it makes two kinds of one named point, the softer is listed.", "The electrons are smeared by 0.15 eV, which weakens any anomaly that comes from the Fermi surface.", "The sums over the modes are given whether or not the crystal survives to each temperature, and leave out anharmonicity, thermal expansion, the electrons' part and the spins' part.", "The k-points can move a metal's low modes far: in our tests a denser mesh raised one by half in one metal, and made a large imaginary one real in another.", "The spectrum is that of this magnetic state, and weak moments that the real metal lacks could hide an instability.", "An instability that the Fermi surface causes between the calculated wavevectors could be missed, as could a weak one to a uniform strain.", "The Debye temperature is that of a Debye spectrum with the same mean frequency, and can lie far from the usual one, which rests on the sound waves.", "The dispersion's lines are in the reciprocal axes of the conventional cell, and run from Γ up to the wave that doubles the primitive cell. A point with * is interpolated, which is least sure for the lowest branches, and can make a real mode imaginary."], "caution": "Some of these results are doubtful; see the notes after them.", "values": {"has_imaginary_modes": false, "highest_frequency_cm-1": 631, "optical_frequencies_at_gamma_cm-1": [114, 145, 145, 153, 153, 157, 157, 159, 159, 164, 185, 193, 197, 203, 210, 214, 222, 222, 227, 227, 230, 230, 234, 236, 236, 255, 260, 260, 263, 276, 276, 284, 284, 286, 291, 291, 299, 299, 300, 311, 325, 325, 327, 327, 348, 517, 526, 571, 571, 622, 622], "frequencies_at_zone_boundary_cm-1": {"M": [91, 95, 99, 110, 142, 146, 147, 148, 157, 163, 166, 167, 174, 175, 183, 186, 194, 194, 210, 215, 221, 221, 222, 229, 230, 231, 232, 237, 247, 262, 264, 266, 269, 269, 270, 284, 284, 288, 293, 301, 305, 316, 324, 327, 329, 333, 340, 340, 529, 531, 574, 582, 624, 631], "A": [135, 135, 135, 135, 152, 152, 152, 152, 156, 156, 180, 180, 181, 181, 192, 192, 192, 192, 198, 198, 211, 211, 211, 211, 243, 243, 243, 243, 265, 265, 280, 280, 283, 283, 283, 283, 299, 299, 299, 299, 318, 318, 319, 319, 319, 319, 335, 335, 540, 540, 609, 609, 609, 609], "L": [139, 139, 146, 146, 148, 148, 160, 160, 163, 163, 166, 166, 167, 167, 198, 198, 199, 199, 206, 206, 213, 213, 225, 225, 239, 239, 250, 250, 251, 251, 266, 266, 279, 279, 289, 289, 297, 297, 298, 298, 306, 306, 322, 322, 336, 336, 338, 338, 534, 534, 601, 601, 608, 608]}, "dispersion_cm-1": {"(ζ, 0, 0)": {"ζ = 0": [0, 0, 0, 114, 145, 145, 153, 153, 157, 157, 159, 159, 164, 185, 193, 197, 203, 211, 214, 222, 222, 227, 227, 230, 230, 234, 236, 236, 255, 260, 260, 263, 276, 276, 283, 283, 286, 291, 291, 299, 299, 300, 311, 325, 325, 327, 327, 348, 517, 526, 571, 571, 622, 622], "ζ = 1/4*": [52, 56, 87, 111, 136, 140, 146, 148, 157, 159, 160, 172, 181, 184, 186, 190, 194, 199, 210, 219, 225, 228, 229, 231, 232, 233, 234, 238, 254, 257, 260, 262, 263, 278, 278, 283, 285, 289, 289, 296, 306, 310, 320, 325, 327, 329, 332, 346, 523, 529, 573, 577, 623, 626], "ζ = 1/2": [91, 95, 99, 110, 142, 146, 147, 148, 157, 163, 166, 167, 174, 175, 183, 186, 194, 194, 210, 215, 221, 221, 222, 229, 230, 231, 232, 237, 247, 262, 264, 266, 269, 269, 270, 284, 284, 288, 293, 301, 305, 316, 324, 327, 329, 333, 340, 340, 529, 531, 574, 582, 624, 631]}, "(ζ, ζ, 0)": {"ζ = 0": [0, 0, 0, 114, 145, 145, 153, 153, 157, 157, 159, 159, 164, 185, 193, 197, 203, 211, 214, 222, 222, 227, 227, 230, 230, 234, 236, 236, 255, 260, 260, 263, 276, 276, 283, 283, 286, 291, 291, 299, 299, 300, 311, 325, 325, 327, 327, 348, 517, 526, 571, 571, 622, 622], "ζ = 1/3*": [98, 111, 111, 122, 128, 128, 130, 148, 157, 157, 169, 169, 185, 185, 195, 198, 199, 199, 200, 211, 217, 217, 223, 223, 229, 229, 230, 230, 243, 249, 249, 262, 278, 278, 278, 283, 287, 292, 292, 305, 313, 313, 317, 317, 333, 338, 338, 341, 530, 533, 579, 579, 628, 628], "ζ = 1/2": [91, 95, 99, 110, 142, 146, 147, 148, 157, 163, 166, 167, 174, 175, 183, 186, 194, 194, 210, 215, 221, 221, 222, 229, 230, 231, 232, 237, 247, 262, 264, 266, 269, 269, 270, 284, 284, 288, 293, 301, 305, 316, 324, 327, 329, 333, 340, 340, 529, 531, 574, 582, 624, 631]}, "(0, 0, ζ)": {"ζ = 0": [0, 0, 0, 114, 145, 145, 153, 153, 157, 157, 159, 159, 164, 185, 193, 197, 203, 211, 214, 222, 222, 227, 227, 230, 230, 234, 236, 236, 255, 260, 260, 263, 276, 276, 283, 283, 286, 291, 291, 299, 299, 300, 311, 325, 325, 327, 327, 348, 517, 526, 571, 571, 622, 622], "ζ = 1/4": [74, 74, 110, 132, 148, 148, 151, 151, 160, 160, 171, 172, 172, 179, 180, 187, 205, 205, 208, 218, 220, 220, 223, 223, 241, 241, 244, 252, 252, 263, 263, 270, 279, 279, 280, 280, 293, 293, 294, 297, 308, 308, 314, 314, 327, 327, 337, 357, 529, 535, 586, 586, 621, 621], "ζ = 1/2": [135, 135, 135, 135, 152, 152, 152, 152, 156, 156, 180, 180, 181, 181, 192, 192, 192, 192, 198, 198, 211, 211, 211, 211, 243, 243, 243, 243, 265, 265, 280, 280, 283, 283, 283, 283, 299, 299, 299, 299, 318, 318, 319, 319, 319, 319, 335, 335, 540, 540, 609, 609, 609, 609]}}, "density_of_states": {"bin_width_cm-1": 40, "percent_of_modes": [0, 1, 3, 12, 16, 16, 15, 16, 10, 0, 0, 0, 0, 4, 3, 4]}, "mean_frequency_cm-1": 269, "mean_frequency_by_element_cm-1": {"V": 253, "Ge": 206, "B": 539}, "debye_temperature_of_the_mean_frequency_K": 516, "widest_gap_cm-1": 160, "branch_groups": [{"branches": 48, "range_cm-1": [0, 357], "kinetic_energy_percent": {"V": 61, "Ge": 37}}, {"branches": 2, "range_cm-1": [517, 540], "kinetic_energy_percent": {"B": 84, "V": 16}}, {"branches": 4, "range_cm-1": [571, 631], "kinetic_energy_percent": {"B": 92}}], "zero_point_energy_meV_per_atom": 50.0, "vibrational_free_energy_meV_per_atom": {"50 K": 50, "100 K": 49, "200 K": 38, "298 K": 19, "600 K": -80, "1000 K": -269}, "vibrational_entropy_J_per_K_mol_atoms": {"50 K": 0.8, "100 K": 4.8, "200 K": 14.9, "298 K": 22.8, "600 K": 38.9, "1000 K": 51.3}, "isochoric_heat_capacity_J_per_K_mol_atoms": {"50 K": 2.5, "100 K": 10.0, "200 K": 18.3, "298 K": 21.4, "600 K": 23.9, "1000 K": 24.6}, "isochoric_specific_heat_at_298_K_J_per_g_K": 0.398, "mean_on_site_force_constant_N_per_m": {"V": 210, "Ge": 201, "B": 196}, "rms_displacement_along_one_axis_at_298_K_Å": {"V": 0.059, "Ge": 0.06, "B": 0.076}, "rms_displacement_along_one_axis_at_0_K_Å": {"V": 0.038, "Ge": 0.036, "B": 0.058}, "rms_displacement_by_axis_at_298_K_Å": {"V": {"c": 0.06, "perpendicular to c": 0.059}, "Ge": {"c": 0.065, "perpendicular to c": 0.057}, "B": {"c": 0.091, "perpendicular to c": 0.067}}}, "structure": {"cell": {"a": 7.344, "c": 4.902}, "sites": [["V", "4d", "1/3", "2/3", 0], ["V", "6g", 0.2416, 0, 0.25], ["Ge", "6g", 0.5997, 0, 0.25], ["B", "2b", 0, 0, 0]], "relaxed_in": "r²SCAN", "starting_structure": "a calculated one from the Materials Project"}, "ground_state": {"method": "r²SCAN", "program": "dft", "energy_above_hull_meV_per_atom": 9, "magnetic_order": "antiferromagnetic"}, "notes_on_the_results": {"notes": ["Those differ slightly, which adds to the error of any difference between the runs, and can by itself fail a check.", "The zone's boundary is listed only where a wave doubles the cell. The softest mode there has 55% of its kinetic energy on V and 36% on Ge, and moves the atoms mostly perpendicular to c. B moves furthest.", "The forces are those of its calculated antiferromagnetic order at 0 K.", "The remaining notes are on the crystal's structure and ground state.", "DFT often gives a metal weak moments that the real one lacks, so this one's may not be real."]}, "run_times": {"this_property": ["r²SCAN single point, 49 runs (spin-polarised): from 51 s (18 atoms, 288 k-points) to 6.8 min (36 atoms, 144 k-points) on 16 vCPUs, summing to 3.9 h.", "r²SCAN single point, 6 runs (72 atoms, 72 k-points, spin-polarised): 7.1 to 9.9 min each on 32 vCPUs (AMD EPYC), summing to 50 min.", "r²SCAN single point, 15 runs (72 atoms, 72 k-points, spin-polarised): 2.3 to 3.3 h each on 16 vCPUs (AMD EPYC), summing to 42 h.", "phonopy, phonon spectrum and thermal properties from given force constants (18 atoms): 2 s on 4 vCPUs (AMD EPYC).", "phonopy, phonon density of states from given force constants (18 atoms): 1 s on 4 vCPUs (AMD EPYC).", "phonopy, phonon dispersion from given force constants (18 atoms): 1 s on 4 vCPUs (AMD EPYC).", "Together these used 761 vCPU-hours."]}}